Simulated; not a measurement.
{"formula": "La4Ir2Sn3Ge2", "space_group": "C2/m", "property": "Bader charges", "method": {"name": "r²SCAN, with Bader's analysis of the density", "program": "our DFT code", "known_error": "In our tests on over 100 crystals, our DFT code's and VASP's mean charges of an element differed by 0.01 e in the median, and by about 0.3 e at most, in perchlorates, where our DFT code's match a calculation with all the electrons."}, "notes": ["Sites are numbered by element in the order of the structure's list, and are given only where an element's atoms differ by 0.05 e or more.", "A Bader charge is not an oxidation state: in a salt it's usually smaller, and in an alloy it also counts how the atoms share the space.", "Our own script averages the atoms' charges, and gives any maximum of the density on a bond between two like atoms of a non-metal or metalloid to those atoms.", "Electrons between the atoms, as in an electride, count as an atom's unless the density has a maximum there.", "The values leave out spin–orbit coupling."], "structure": {"cell": {"a": 14.42, "b": 4.578, "c": 10.89, "beta": 128.1}, "sites": [["La", "4i", 0.0696, 0, 0.738], ["La", "4i", 0.3321, 0, 0.7221], ["Ir", "4i", 0.2295, 0, 0.1304], ["Sn", "2a", 0, 0, 0], ["Sn", "4i", 0.3783, 0, 0.4494], ["Ge", "4i", 0.3422, 0, 0.0184]], "relaxed_in": "r²SCAN", "starting_structure": "a calculated one, made by putting other elements into a structure from the Materials Project or the Crystallography Open Database and relaxing it with the learned potential PET-OMat"}, "values": {"mean_charges_e": {"La": 1.41, "Ir": -1.3, "Sn": -0.79, "Ge": -0.34}, "charges_of_unlike_sites_e": {"Sn1": -0.38, "Sn2": -1.0}, "mean_basin_volumes_Å3": {"La": 24.3, "Ir": 23.3, "Sn": 32.9, "Ge": 20.2}}, "ground_state": {"method": "r²SCAN", "program": "our DFT code", "energy_above_hull_meV_per_atom": 54, "magnetic_order": "none"}, "run_times": {"this_property": ["Our DFT code, r²SCAN single point with Bader charges (11 atoms, 375 k-points): 23 s on 16 vCPUs (AMD EPYC)."]}}